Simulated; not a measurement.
{"formula": "Dy2Ni2Al", "space_group": "Immm", "property": "Bader charges", "method": {"name": "r²SCAN, with Bader's analysis of the density", "program": "our DFT code", "known_error": "In our tests on ten compounds of lanthanides with 4f in the core, our DFT code's charge on the lanthanide was 0.03 to 0.08 e higher than VASP's, and no other element's differed by more."}, "notes": ["A Bader charge is not an oxidation state: in a salt it's usually smaller, and in an alloy it also counts how the atoms share the space.", "Our own script averages the atoms' charges, and gives any maximum of the density on a bond between two like atoms of a non-metal or metalloid to those atoms.", "Electrons between the atoms, as in an electride, count as an atom's unless the density has a maximum there.", "The remaining notes are on the crystal's structure and ground state.", "Dy is calculated as trivalent, with its 4f electrons held in the core, so their moment and levels are left out. Its PAW file is pslibrary's, regenerated with an added f projector that was set by agreement with VASP."], "caution": "The crystal's structure or ground state is in some doubt; see the notes after the results.", "values": {"mean_charges_e": {"Dy": 1.35, "Ni": -1.54, "Al": 0.38}, "mean_basin_volumes_Å3": {"Dy": 17.4, "Ni": 20.6, "Al": 15.8}}, "structure": {"cell": {"a": 4.159, "b": 5.353, "c": 8.261}, "sites": [["Dy", "4i", 0, 0, 0.2978], ["Ni", "4g", 0, 0.2658, 0], ["Al", "2b", 0, 0.5, 0.5]], "relaxed_in": "r²SCAN", "starting_structure": "a calculated one from the Materials Project"}, "ground_state": {"method": "r²SCAN", "program": "our DFT code", "energy_above_hull_meV_per_atom": 0, "magnetic_order_without_4f_moments": "none"}, "notes_on_the_results": {"notes": ["The remaining notes are on the crystal's structure and ground state.", "Learned potentials relaxed some other structures of this formula and put them higher, and DFT didn't calculate them, so one may still be lower."]}, "run_times": {"this_property": ["Our DFT code, r²SCAN single point with Bader charges (5 atoms, 1,152 k-points): 29 s on 4 vCPUs (AMD EPYC)."]}}